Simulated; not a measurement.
{"subject": "Diffusion of one Zr adatom on Pt(100)", "series": ["Adatoms on Pt(100), in which the adatom changes", "Zr adatoms on metals' fcc (100) faces, in which the substrate's metal changes"], "substrate": "The cell has Pt₈₀ and one adatom, in 11.10 × 11.10 Å at 90°, and is 23.4 Å high. It was cut from the fcc crystal (a = 3.926 Å in r²SCAN+rVV10), with close-packed rows along x, and its lowest 32 atoms are held. The clean slab was relaxed in each semilocal method, also from one random shake, which found nothing lower by over 0.02 eV. No other reconstruction was tried, whatever the real face does.", "method": {"r²SCAN+rVV10": "Plane-wave PAW in the DFT code, with a cutoff of 570 eV (the middle of a smooth one), 3 × 3 k-points centred on Γ, Gaussian smearing of 0.15 eV extrapolated to zero, and a dipole correction. Sites and saddles were run without spin, unless a test of each found a lower magnetic state. Each site and saddle is converged to 0.03 eV/Å on DFT's own forces, and each saddle's DFT curvature along its path is negative or nearly zero, unless a doubt says otherwise. Forces had an SCF tolerance of 1e-6 eV an atom, which is looser than the default. Each energy had the default, and the program's search for lower electronic states.", "PBEsol": "Converged in the same way at its own lattice constant (-0.2%), with a cutoff of 420 eV. Its points began at r²SCAN+rVV10's, and it had no search of its own for other sites or paths.", "RPBE": "Converged in the same way at its own lattice constant (+1.7%), with a cutoff of 420 eV. Its points began at r²SCAN+rVV10's, and it had no search of its own for other sites or paths.", "search": "The learned potential PET-MAD-S v1.6.0 and then PET-OMAD-S v1.0.0, corrected to this case's 19 r²SCAN+rVV10 points, proposed the structures. From 5 unlike places it found 1 site and traced 1 path between sites, and 2 exchanges with one surface atom, of which DFT followed the lowest if it came within about 0.6 eV of the hops. Every energy here is DFT's, but which sites a saddle joins, and the stability of each point in other directions, rest on that corrected potential.", "left_out": "The energies have no zero-point or thermal part, and no spin–orbit coupling. The cell is neutral, and the surface has no defects but those named."}, "known_errors": ["Against 87 measured barriers on flat faces, mostly of metals, r²SCAN+rVV10's median error is 26% (0.08 eV), more often too high than too low, which misses our mark of 20%. Between cases that share an adatom or a substrate and differ by over 0.1 eV, it has the right order in 169 of 186 pairs, with a mean error of 47% of the mean difference. The measurements have errors too, and those of different laboratories sometimes differ severalfold. On the 67 that all three have, the median errors are 25% in r²SCAN+rVV10, 26% in PBEsol and 19% in RPBE.", "Against 26 measured adsorption energies of metal atoms, nearly all on metals, r²SCAN+rVV10's median error is 26% (0.53 eV; always guessing the measured median gives 15%), and it binds too strongly in 21. That misses our mark of 10%.", "A harder search from other starts, begun on another potential, was made for 24 random cases of this sort. It changed none of 31 barriers by over 0.03 eV, and 2 more had a value in only one of the searches. Rearranged structures are only met by chance, and it met one over 0.1 eV below the usual search's lowest in 1 of those cases. In one its lowest site was 1.6 eV (20%) higher.", "In 15 random cases on flat metals, two more layers with a finer k-mesh and more vacuum changed barriers by a mean of 0.01 eV (2% of their mean size) and at most 0.03 eV, and adsorption energies by a mean of 0.04 eV (1% or less of their mean size) and at most 0.14 eV. In 1 case the larger cell gave no barrier. In one more the two cells' lowest sites were unlike structures, 2.8 eV apart.", "In 11 random cases on flat metals, a wider cell changed barriers by a mean of 0.01 eV (3% of their mean size) and at most 0.07 eV, and adsorption energies by a mean of 0.04 eV (1% of their mean size) and at most 0.11 eV. In one more the two cells' lowest sites were unlike structures, 1.1 eV apart."], "meanings": "An adsorption energy is from the clean slab and the free atom, and is negative where the atom binds. A barrier for hopping is the highest saddle on the lowest route that was found from the adatom's lowest site to a copy of it, less that site's energy. A structure counts as rearranged, and not as a site, if an atom of the slab has left its place, or if the adatom lies over 2 Å below where it would touch the slab from above (by covalent radii). In an exchange the adatom takes a surface atom's place, and that atom becomes the adatom. Its barrier also counts from the lowest site.", "energies_eV": {"barrier for hopping, in the easiest direction": {"r²SCAN+rVV10": 1.453, "PBEsol": 1.423, "RPBE": 1.354}, "barrier for exchange with a surface atom": {"r²SCAN+rVV10": 0.609, "PBEsol": 0.697, "RPBE": 0.465}, "adsorption energy": {"r²SCAN+rVV10": -9.258, "PBEsol": -9.767, "RPBE": -8.455}}, "agreement_between_methods": ["The barrier for hopping spans 0.099 eV among these 3 methods, or 7% of their mean size.", "The adsorption energy spans 1.312 eV among these 3 methods, or 14% of their mean size.", "Of the easiest hop and exchange, exchange is lower in r²SCAN+rVV10, PBEsol and RPBE.", "They agree on the sign of each energy that more than one of them gives."], "rates_per_second": {"about": "At 25, 100, 250 and 400 °C, for crossing one copy of that saddle from the site that its barrier counts from, by transition-state theory with no tunnelling or recrossing. Every method takes r²SCAN+rVV10's prefactors, which treat the adatom alone, on a held slab, as a quantum harmonic oscillator. The prefactors haven't been checked against measurements, and an error of 0.1 eV in a barrier changes a rate 49-fold at 25 °C and 5.6-fold at 400 °C.", "hopping, in the easiest direction": {"prefactor": "3.0e12, 3.0e12, 3.0e12, 3.0e12 (from vibrations of 4.2, 4.2 and 6.5 THz at the site, and 5.3 and 7.2 THz across the saddle)", "r²SCAN+rVV10": "8.3e-13, 7.1e-8, 3.0e-2, 4.0e1", "PBEsol": "2.7e-12, 1.8e-7, 5.9e-2, 6.7e1", "RPBE": "3.9e-11, 1.6e-6, 2.7e-1, 2.2e2", "fastest_over_slowest": "47, 22, 9, 5.5"}, "exchange with a surface atom": {"prefactor": "3.0e12, 3.0e12, 3.0e12, 3.0e12 (assumed to be that for hopping in the easiest direction, so these rates may be tenfold off or more)", "r²SCAN+rVV10": "1.5e2, 1.8e4, 4.1e6, 8.3e7", "PBEsol": "5.0e0, 1.2e3, 5.8e5, 1.8e7", "RPBE": "4.1e4, 1.6e6, 1.0e8, 9.9e8", "fastest_over_slowest": "8.3e3, 1.4e3, 1.7e2, 55"}}, "routes_in_r²SCAN+rVV10": {"barrier for hopping, in the easiest direction": "Routes of this height span the whole plane. On the corrected potential one of them has 1 move, of 2.8 Å, and advances by (0.0, -2.8) Å.", "barrier for exchange with a surface atom": "On the corrected potential the Pt atom that is pushed out ends 4.0 Å from where the adatom was."}, "sites_and_saddles_in_r²SCAN+rVV10": {"lowest site": {"place": "a fourfold hollow", "nearest_neighbours_A": "4 Pt at 2.54", "height_over_the_clean_slab's_outermost_atom_A": 1.68, "most_displaced_atom_of_the_slab": "Pt, by 0.19 Å", "adatom's_Bader_charge_e": 1.7, "adatom's_Hirshfeld_moment_muB": 0.0, "change_in_the_work_function_eV": -1.19, "atoms_around_the_adatom_A": "Zr 0.00 0.00 0.00; Pt -1.44 -1.44 -1.51; Pt -1.44 1.45 -1.51; Pt 1.45 -1.44 -1.51; Pt 1.45 1.45 -1.51; Pt 0.01 0.00 -3.51"}, "saddle of the hop": {"energy_over_the_lowest_site_eV": 1.453, "place": "a bridge", "nearest_neighbours_A": "2 Pt at 2.35", "height_over_the_clean_slab's_outermost_atom_A": 1.76, "most_displaced_atom_of_the_slab": "Pt, by 0.23 Å", "adatom's_Bader_charge_e": 1.63, "adatom's_Hirshfeld_moment_muB": 0.0, "change_in_the_work_function_eV": -1.26, "adatom's_rough_share_of_the_motion_along_the_path": 0.9, "atoms_around_the_adatom_A": "Zr 0.00 0.00 0.00; Pt -1.61 0.00 -1.72; Pt 1.61 0.00 -1.72; Pt 1.39 -2.74 -1.67; Pt -1.39 -2.74 -1.67; Pt 1.39 2.74 -1.67; Pt -1.39 2.74 -1.67; Pt 0.00 -1.36 -3.61; Pt 0.00 1.37 -3.61"}, "saddle of the exchange": {"energy_over_the_lowest_site_eV": 0.609, "nearest_neighbours_A": "1 Pt at 2.47, 2 Pt at 2.52, 1 Pt at 2.75", "height_over_the_clean_slab's_outermost_atom_A": 1.3, "most_displaced_atom_of_the_slab": "Pt, by 1.34 Å, with its neighbours 1 Zr at 2.47, 2 Pt at 2.54 Å", "adatom's_Bader_charge_e": 1.76, "adatom's_Hirshfeld_moment_muB": 0.0, "change_in_the_work_function_eV": -0.72, "adatom's_rough_share_of_the_motion_along_the_path": 0.22, "atoms_around_the_adatom_A": "Zr 0.00 0.00 0.00; Pt -1.72 -1.72 -0.41; Pt -1.17 1.88 -1.19; Pt 1.88 -1.17 -1.19; Pt 1.75 1.75 -1.19; Pt 0.30 0.30 -3.00; Pt -2.38 0.34 -3.10; Pt 0.34 -2.38 -3.10"}, "end of the exchange": {"nearest_neighbours_A": "1 Pt at 2.60, 2 Pt at 2.76, 2 Pt at 2.81, 1 Pt at 2.83, 1 Pt at 2.85, 2 Pt at 2.93", "height_over_the_clean_slab's_outermost_atom_A": 0.24, "most_displaced_atom_of_the_slab": "Pt, by 2.70 Å, with its neighbours 1 Zr at 2.60, 1 Pt at 2.63, 2 Pt at 2.65 Å", "place": "in the place of the atom that it pushed out", "adatom's_Bader_charge_e": 1.94, "adatom's_Hirshfeld_moment_muB": 0.0, "change_in_the_work_function_eV": -0.39, "atoms_around_the_adatom_A": "Zr 0.00 0.00 0.00; Pt -1.49 -1.49 1.51; Pt -0.03 2.76 -0.22; Pt 2.76 -0.03 -0.22; Pt 1.31 -1.39 -2.06; Pt -1.39 1.31 -2.06; Pt 1.33 1.33 -2.11; Pt -1.41 -1.41 -2.04; Pt -2.92 0.00 -0.15; Pt 0.00 -2.92 -0.15; Pt 2.74 2.74 -0.23; Pt 2.75 -2.81 -0.21; Pt -2.81 2.75 -0.21; Pt -0.04 -0.04 -4.09; Pt -2.90 -2.90 -0.21"}}, "clean_surface": {"work_function_eV": {"r²SCAN+rVV10": 5.83, "PBEsol": 5.8, "RPBE": 5.51}, "top_layer's_d_band_centre_from_the_Fermi_level_eV": {"r²SCAN+rVV10": {"Pt": -2.22}}}, "free_atom": {"moment_muB": {"r²SCAN+rVV10": 4.0, "PBEsol": 4.0, "RPBE": 2.0}, "note": "Each is that method's lowest state, while the real atom has 2 unpaired electrons (by ASE's table)."}, "run_times": ["r²SCAN+rVV10 relaxation of a bulk metal in the DFT code (1 atoms): 10 s on 8 vCPUs (AMD EPYC).", "r²SCAN+rVV10 relaxation of a clean slab (80 atoms): 942 s on 16 vCPUs (AMD EPYC).", "search for sites and paths on the learned potential PET-MAD-S v1.6.0 (81 atoms): 140 s on 8 vCPUs (AMD EPYC).", "r²SCAN+rVV10 single points that steer the search in the DFT code, 4 runs (81 atoms): 12 to 26 s each on one H100.", "search for sites and paths on the learned potential PET-OMAD-S v1.0.0, corrected to the DFT points so far, 2 runs (81 atoms): 116 to 143 s each on 8 vCPUs (Intel Xeon).", "r²SCAN+rVV10 points that settle a minimum, and its search for lower states, in the DFT code, 2 runs (81 atoms): 64 to 73 s each on one H100.", "r²SCAN+rVV10 points that settle a saddle, and its search for lower states, in the DFT code, 2 runs (81 atoms): 68 s each on one H100.", "r²SCAN+rVV10 single point of a clean slab, with the search for lower states, in the DFT code (80 atoms): 872 s on 16 vCPUs (AMD EPYC).", "r²SCAN+rVV10 states of a free atom in the DFT code (1 atoms): 752 s on 8 vCPUs (AMD EPYC).", "r²SCAN+rVV10 single points for the adatom's vibrations in the DFT code, 2 runs (81 atoms): 27 to 31 s each on one H100.", "PBEsol relaxation of a bulk metal in the DFT code (1 atoms): 7 s on 8 vCPUs (AMD EPYC).", "PBEsol relaxation of a clean slab, 2 runs (80 atoms): 21 to 359 s each on 16 vCPUs (AMD EPYC).", "PBEsol single point of a clean slab, with the search for lower states, in the DFT code (80 atoms): 288 s on 16 vCPUs (AMD EPYC).", "PBEsol states of a free atom in the DFT code (1 atoms): 100 s on 8 vCPUs (AMD EPYC).", "PBEsol points that settle a minimum, and its search for lower states, in the DFT code (81 atoms): 38 s on one H100.", "PBEsol points that settle a saddle, and its search for lower states, in the DFT code, 2 runs (81 atoms): 36 to 37 s each on one H100.", "RPBE relaxation of a bulk metal in the DFT code (1 atoms): 8 s on 8 vCPUs (AMD EPYC).", "RPBE relaxation of a clean slab, 2 runs (80 atoms): 20 to 306 s each on 16 vCPUs (AMD EPYC).", "RPBE single point of a clean slab, with the search for lower states, in the DFT code (80 atoms): 298 s on 16 vCPUs (AMD EPYC).", "RPBE states of a free atom in the DFT code (1 atoms): 22 s on 8 vCPUs (AMD EPYC).", "RPBE points that settle a minimum, and its search for lower states, in the DFT code (81 atoms): 36 s on one H100.", "RPBE points that settle a saddle, and its search for lower states, in the DFT code, 2 runs (81 atoms): 34 to 39 s each on one H100."]}